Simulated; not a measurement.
{"formula": "HfCo4Au", "space_group": "F-43m", "property": "magnetic ground state among collinear orders", "method": {"name": "r²SCAN", "program": "dft", "known_error": "On metals of V to Ni other than oxides and halides in our tests, it told rightly whether a magnet has a net moment or is an antiferromagnet in 82 of 96, made strong magnets' net moments 14% too large on average, and gave moments to 13 of 22 that have no magnetic order. Its competing phases and elements may have used any of our builds. Put on one zero, their energies agreed within 0.13 meV per atom in nine of ten, but about one magnetic run in fifty ended in another state."}, "notes": ["The moments are spins alone, and a site's is that within a sphere whose radius is about 0.4 of its atom's shortest bond.", "The values with spin–orbit coupling rest on a further run, with no atom moved and the spins started along c. All the others leave it out.", "Moments that are too large can reverse the polarisation's sign, as they do in iron.", "r²SCAN puts the magnetic metals Cr, Fe and Co too low in energy beside many of their compounds, so one that has been made can seem unstable, most of all where that element is among its competing phases.", "In our tests r²SCAN made most magnetic metals' net moments too large, a few by over half. A weak moment can be several times too large, and even a large one may not be real."], "caution": "Some of these results are doubtful; see the notes after them.", "structure": {"cell": {"a": 6.827}, "sites": [["Hf", "4a", 0, 0, 0], ["Co", "16e", 0.6259, 0.6259, 0.6259], ["Au", "4c", 0.25, 0.25, 0.25]], "relaxed_in": "r²SCAN", "starting_structure": "a calculated one from the Alexandria database"}, "values": {"magnetic_order": "ferromagnetic", "kind_of_order_is_decided_in_this_method": true, "net_moment_μB_per_formula_unit": 6.25, "magnetisation_T": 0.92, "site_moments_μB": {"Hf": -0.34, "Co": 1.82}, "spin_polarisation_at_fermi_level_percent": -50, "with_spin_orbit": {"sizes_of_spin_moments_μB": {"Hf": 0.36, "Co": 1.76}, "net_spin_moment_μB_per_formula_unit": 5.94}, "without_it_on_the_same_k_points": {"sizes_of_spin_moments_μB": {"Hf": 0.37, "Co": 1.76}, "net_spin_moment_μB_per_formula_unit": 5.91}, "list_of_orders": [{"order": "parallel spins", "energy_meV_per_magnetic_atom": 0}, {"order": "spins opposed in none of the Co–Co pairs at 2.40 Å and half at 2.43 Å", "energy_meV_per_magnetic_atom": 68}, {"order": "spins opposed in none of the Co–Co pairs at 2.40 Å and 2/3 at 2.43 Å", "energy_meV_per_magnetic_atom": 84}, {"order": "spins opposed in half of the Co–Co pairs at 2.40 Å and none at 2.43 Å", "energy_meV_per_magnetic_atom": 104}]}, "ground_state": {"method": "r²SCAN", "program": "dft", "energy_above_hull_meV_per_atom": 41}, "notes_on_the_results": {"notes": ["By their coarse meshes of k-points, the list's energies can be several meV off.", "The polarisation is averaged over about 0.1 eV, and is negative since it favours the minority spin.", "The opposed moments on Hf are too small to count in the order's name, and over 0.5 μB they would make it ferrimagnetic.", "This is the lowest state found from nine collinear starts. The list's distances and energies, per Co, are from rougher runs with fewer k-points, on the structure relaxed from parallel spins. With the two compared states relaxed and with the full k-points, the best other state lies 55 meV per Co higher. The list leaves out further states, from +135 up."]}}